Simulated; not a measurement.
{"formula": "Co0.5Mg0.5F2", "space_group": "P4_2/mnm", "property": "random alloy", "of": {"alloy": "Co1-xMgxF2", "x": 0.5}, "method": {"name": "r²SCAN+U (U = 2.3 eV on Co) on a special quasirandom cell of 60 atoms, at 0 K and without the entropy of mixing; the gap is HSE06's without spin–orbit coupling, from that cell's highest filled level to its lowest empty one", "program": "The DFT code, and icet 4.0 for the arrangement", "known_error": "In our tests on 44 magnetic insulators of 3d metals, HSE06 missed the measured gap, mostly an edge of absorption, by 0.7 eV on average, and was usually too wide."}, "notes": ["The gap is that of one small arrangement, whose outermost levels may lie on a few atoms, so it can differ in a larger cell.", "r²SCAN+U can choose the wrong magnetic order for an end member, or give one to a crystal that really has none.", "The distances are means over each shared site's 6 nearest atoms.", "The formation energy is relative to Co's fitted energy, hcp Mg and F₂'s fitted energy."], "structure": {"cell": {"a": 4.663, "c": 3.115}, "sites": [[{"Co": 0.5, "Mg": 0.5}, "2a", 0, 0, 0], ["F", "4f", 0.3034, 0.3034, 0]], "relaxed_in": "r²SCAN+U", "starting_structure": "one between the relaxed CoF2 and MgF2, both begun in the structure of CoF2, which is a measured one from the Crystallography Open Database"}, "values": {"band_gap_eV": 5.04, "mixing_energy_meV_per_atom": 3.1, "interaction_parameter_eV_per_shared_site": 0.037, "formation_energy_eV_per_atom": -3.103, "net_spin_moment_μB_per_atom": 0.0, "mean_sizes_of_spin_moments_in_atomic_spheres_μB": {"Co": 2.64}, "density_g_per_cm3": 3.9, "volume_Å3_per_atom": 11.29, "volume_above_vegards_law_percent": 0.2, "mean_nearest_neighbour_distances_Å": {"Co–F": 2.04, "Mg–F": 2.0}}, "ground_state": {"method": "r²SCAN+U", "program": "dft", "energy_above_hull_meV_per_atom": 3}, "notes_on_the_results": {"notes": ["The cell's spins were started in the antiferromagnetic order that was found for CoF2, with its ions' orbitals filled as in the end members. No other start was tried, so a lower state may exist, and a real alloy's spins may be disordered. The mixing energy is taken from each end member's own lowest state, which for MgF2 has no moments.", "The structure is the supercell's average, in CoF2's symmetry, and the atoms lie up to 0.07 Å from its sites. A learned potential took the relaxation's first steps, and DFT finished it.", "Another structure of this formula, one from Alexandria in space group I4_1md, lies 1 meV per atom below the crystal, which counts as a tie, and has nearly the same volume."]}, "run_times": {"this_property": ["r²SCAN+U single point, 18 runs: from 4 s (6 atoms, 175 k-points, spin-polarised) to 16 s (24 atoms, 32 k-points, spin-polarised, light settings) on 4 vCPUs (AMD EPYC), summing to 2.4 min.", "r²SCAN+U search for the lowest filling of the orbitals, 2 runs (6 atoms, 45 k-points, spin-polarised, light settings): 4 to 23 s each on 4 vCPUs (AMD EPYC).", "r²SCAN+U relaxation (6 atoms, 175 k-points, spin-polarised, 5 steps): 8 s on 4 vCPUs (AMD EPYC).", "r²SCAN+U relaxation (6 atoms, 512 k-points, spin-polarised, 5 steps): 11 s on 16 vCPUs (AMD EPYC).", "r²SCAN+U single point with band energies, 2 runs (6 atoms, 512 k-points, spin-polarised): 11 s (bands at 48 k-points) and 17 s (bands at 166 k-points) on 4 vCPUs (AMD EPYC).", "The learned potential PET-MAD, first guess at the structure, which DFT may not use (6 atoms): 11 s on 4 vCPUs (Intel Xeon).", "r²SCAN single point, 3 runs (6 atoms): from 5 s (128 k-points, spin-polarised) to 6 s (175 k-points, spin-polarised) on 4 vCPUs (AMD EPYC), summing to 16 s.", "r²SCAN relaxation, 3 runs (6 atoms): from 4 s (90 k-points, 2 steps) to 9 s (72 k-points, 7 steps) on 4 vCPUs (AMD EPYC), summing to 19 s.", "r²SCAN single point with band energies, 2 runs (6 atoms, 588 k-points): 5 s (bands at 3 k-points) and 6 s (bands at 108 k-points) on 4 vCPUs (AMD EPYC).", "The learned potential PET-OMat, relaxations of the shaken end members, with the choice of their supercell (60 atoms): 23 s on 4 vCPUs (AMD EPYC).", "icet and the learned potential PET-OMat, search for a special quasirandom structure, and its relaxation to start DFT from (60 atoms): 27 s on 4 vCPUs (AMD EPYC).", "r²SCAN+U relaxation (60 atoms, 18 k-points, spin-polarised, 4 steps): 3.6 min on 16 vCPUs (AMD EPYC).", "r²SCAN+U single point (60 atoms, 60 k-points, spin-polarised): 7.1 min on 16 vCPUs (AMD EPYC).", "r²SCAN+U single point with band energies, 2 runs (60 atoms, 60 k-points, spin-polarised): 8.4 min (bands at 45 k-points) and 9.8 min (bands at 95 k-points) on 16 vCPUs (AMD EPYC).", "HSE06 single point with band energies (60 atoms, 8 k-points, bands at 2 k-points, spin-polarised): 3.3 min on 32 vCPUs (AMD EPYC).", "Together these used 9.9 vCPU-hours.", "Its runs, timed or not, include those on its pure end members."]}}